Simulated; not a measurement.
{"property": "capture of carriers at a defect's level", "host": "monoclinic HfO₂", "formula": "HfO2", "space_group": "P2_1/c", "defect": "Ti on a site of Hf next to an interstitial H", "symbol": "Ti_Hf–H_i", "level": "(+1/0)", "series": ["Capture at the levels of Ti_Hf–H_i in monoclinic HfO₂", "Capture at the (+1/0) level of Ti_Hf in monoclinic HfO₂, alone and with a neighbouring defect", "Capture at the (+1/0) level of H_i in monoclinic HfO₂, alone and with a neighbouring defect"], "method": "Every value is calculated by DFT, and not measured, in our plane-wave PAW DFT code. Each is under its method's name: the screened hybrid HSE06; DD-r²SCAN, which is r²SCAN with a share of 1/ε∞ = 0.22 of unscreened exact exchange; the middle-range hybrid HISS; or plain r²SCAN, whose gap is too narrow. The cell has 144 sites, on r²SCAN's lattice, with one mean-value k-point and smooth cutoffs centred on 510 eV (HSE06 and HISS) and 540 eV (DD-r²SCAN and r²SCAN). Each charge's start came from a search of many sites, shapes and spins in r²SCAN and HSE06, on an earlier build. HSE06 relaxed those starts. To find two states that a downhill path joins, one charge's structure is then given the other charge and relaxed. Each method relaxed both states at those spins, and followed each along the line through the minima, with closed shells kept unpolarised. Lower electronic states were searched for at both minima's structures, and not at the other points. The points take a looser SCF tolerance than the default, which moved a test's energy by under 0.2 meV. Where the carrier leaves its orbital on the defect, the difference of the two curves is extended as a straight line. Levels have Kumagai and Oba's correction (Phys. Rev. B 89, 195205), and count from that method's own band edges. The ions beyond the cell are added, as a second vibration that a point charge displaces, to the relaxation energies, Huang–Rhys factors, light, barriers and cross-sections. Cross-sections follow Alkauskas, Yan and Van de Walle (Phys. Rev. B 90, 075202), on each method's anharmonic curves. All take HSE06's electron–phonon coupling with the bands within 26 meV of the edge, uncorrected for the cell's charge, and a point charge's Sommerfeld factor at HSE06's harmonic mean mass. That analysis is by our own code. There is no spin–orbit coupling, dispersion term, vibrational entropy or narrowing of the gap by vibrations.", "lab_check": {"result": "This kind missed most of the marks that were set before it was compared with measurements. Only its levels passed. The figures are HSE06's, mostly for Si, Ge and GaN, and no gate oxide or silicon nitride was checked.", "levels": "Passed in HSE06 and DD-r²SCAN, and missed in the other two. 55 of 57 were found, and missed by 0.13 eV on average (10% of the gap), and by up to 0.67. DD-r²SCAN's missed by 0.13, HISS's by 0.18 and r²SCAN's by 0.28. Differences within a host missed by 0.14 eV, which is 90% of their mean size, though those over 0.2 eV had the right sign in 93% of pairs. The only three in oxides (Ga₂O₃ and ZnO) were all about 0.4 eV too shallow (34 to 71% of their depth). HSE06's gaps of GaN and AlN are 8% too narrow, and the other hybrids' 5 to 16% too wide. Oxides' gaps may be further off.", "relaxation_energies": "Missed. 20 were too large by 0.17 eV on average (53% of the measured mean), as an offset and not a factor, and the other hybrids' were larger still. In GaN about 0.07 eV of that comes from how the measured ones are defined. Changes within a host were good to 28%, and those over 0.1 eV had the right sign in 96% of pairs. Ten phonon energies were 37% too low, largely as they leave out the ions beyond the cell.", "light": "Missed. All 16 energies were too low, by 0.45 eV on average (17%; DD-r²SCAN's missed by 12% and HISS's by 11%) and by up to 1.3 in ZnO, though changes over 0.2 eV within a host all had the right sign. Ten widths in GaN were within 11% on average, but their order was unreliable.", "cross_sections": "Missed badly. 30 of 44 got a value. The 16 that release under three times their relaxation energy were off by a median factor of 10, and by up to 10⁵. The other 14 were off by a median factor of about 6,000, and by up to 10¹⁰ or more, nearly all too low, as were all 7 at attractive centres.", "barriers": "Missed. The cross-sections' own had a value for only 11, which missed by 0.02 eV on average, or as much as their size. Of the 16 classical barriers on the curves, 8 were under 0.1 eV, and the rest were 0.12 to 2.3 eV. So a high barrier or a small cross-section here doesn't show that the real capture is slow."}, "known_error": "A random sample, of 69 levels of 25 defects, was repeated in HSE06 in a cell about twice as large, at one k-point. In gaps over 2 eV the levels moved by 0.3% of the gap on average, the relaxation energies by 1.5% of their mean and the barriers by 5% of theirs. In narrower gaps those were 1.3%, 7% and 27%, the last mostly in a few cases. Cross-sections typically moved under twofold, but at worst by over 10⁵ (in Ge). By the later, fuller set of those repeats, about one in nine distances between the minima, and one in seven Huang–Rhys factors, moved by 10% or more. Searching 26 crossings in all coordinates changed their barriers by about 20% of their mean, and lowered 5 by over 0.1 eV. In a small cell, VASP's HSE06 repeated 172 sums of the two relaxation energies to 0.3% of their mean in the wider gaps, and to 0.5% in the narrower. In one more it ended in another electronic state, and was 55% higher. A barrier that rests on an extended curve is rough. Searching 61 defects again, with three times the random moves, found a lower state at 7 of their 183 stable charges (4%).", "definitions": "Q is the mass-weighted distance along the straight line from the higher charge's minimum (x = 0) to the lower's (x = 1). A charge's relaxation energy is its energy at the other's structure above its own minimum. Its phonon energy is from the cell's curvature along Q about that minimum, and its Huang–Rhys factor counts the phonons in its relaxation. A barrier on the curves is the least classical energy at which the two states meet, with the carrier at its band's edge. Tunnelling or a crossing off the line can make a real activation energy far lower, and a repulsive centre's field adds to it. Marcus's is (released − λ)²/4λ, for the mean relaxation energy λ, where the two are within twofold. A capture is inverted if it releases more than the final charge's relaxation energy. Light's energies are vertical ones, between the level and that band's edge. They're given where they lie in the gap and both charges keep the carrier on the defect, and don't show that it glows. A width is at half height, for a Gaussian. It takes one vibration along the line for all those in the cell, and so is narrower than they would give wherever soft and stiff ones both take part. A cross-section is for direct capture by many phonons alone, into one final structure, and is the coefficient over √(3kT/m), with the density-of-states mass. It leaves out capture through excited or hydrogen-like states, other vibrations, Auger capture and light, so a real one can be far larger. The carrier is taken to be in its band, though many oxides trap holes by themselves. A host's atom between the sites, with an empty site beside it, has sometimes just swung aside by about 1 Å, with its bonds whole. A small v is a vacancy.", "notes_with_values_in_HSE06_unless_they_name_another_method": ["In this host HSE06 traps a hole with no defect, about 0.11 eV from its band's edge. So a defect binds one only by as much as its level is deeper than that.", "Some of these results are doubtful; see the notes after them."], "band_gap_eV": {"HSE06": 5.72, "DD-r²SCAN": 6.58, "HISS": 6.58, "r²SCAN": 4.59}, "level_above_valence_band_eV": {"HSE06": 3.3, "DD-r²SCAN": 3.6, "HISS": 3.45, "r²SCAN": 2.88}, "distance_between_the_minima_u½Å": {"HSE06": 1.74, "DD-r²SCAN": 1.75, "HISS": 1.73, "r²SCAN": 1.66}, "longest_move_of_an_atom_Å": {"HSE06": 0.14, "DD-r²SCAN": 0.14, "HISS": 0.14, "r²SCAN": 0.14}, "part_of_each_relaxation_energy_from_ions_beyond_the_cell_eV": 0.28, "states": [{"charge": 1, "net_spin_μB": 0, "structure_in_HSE06": "One Ti lies on a 7-fold site of Hf, with 7 O at 1.94 to 2.19 Å and 1 H at 2.25 Å. One H lies between the sites, with 1 O at 0.97 Å. Those two atoms are 2.25 Å apart.", "relaxation_energy_eV": {"HSE06": 1.02, "DD-r²SCAN": 1.06, "HISS": 1.11, "r²SCAN": 0.92}, "phonon_energy_meV": {"HSE06": 47, "DD-r²SCAN": 48, "HISS": 51, "r²SCAN": 46}, "Huang_Rhys_factor": {"HSE06": 19.0, "DD-r²SCAN": 19.0, "HISS": 20.0, "r²SCAN": 17.0}}, {"charge": 0, "net_spin_μB": 1, "structure_in_HSE06": "One Ti lies on a 7-fold site of Hf, with 7 O at 2.07 to 2.20 Å and 1 H at 2.20 Å. One H lies between the sites, with 1 O at 0.98 Å. Those two atoms are 2.20 Å apart.", "relaxation_energy_eV": {"HSE06": 1.06, "DD-r²SCAN": 1.1, "HISS": 1.16, "r²SCAN": 0.92}, "phonon_energy_meV": {"HSE06": 45, "DD-r²SCAN": 46, "HISS": 48, "r²SCAN": 44}, "Huang_Rhys_factor": {"HSE06": 21.0, "DD-r²SCAN": 21.0, "HISS": 22.0, "r²SCAN": 18.0}}], "electron_capture": {"reaction": "Ti_Hf–H_i(+1) + e⁻ → Ti_Hf–H_i(0)", "centre": "attractive", "energy_released_eV": {"HSE06": 2.42, "DD-r²SCAN": 2.98, "HISS": 3.13, "r²SCAN": 1.71}, "Marcus's_barrier_eV": {"HSE06": 0.46, "DD-r²SCAN": 0.84, "HISS": 0.87, "r²SCAN": 0.17}, "emitted_light_eV": {"HSE06": 1.37, "DD-r²SCAN": 1.88, "HISS": 1.97, "r²SCAN": 0.78}, "its_width_at_0_K_eV": {"HSE06": 0.58, "DD-r²SCAN": 0.6, "HISS": 0.62, "r²SCAN": 0.53}, "absorbed_light_that_frees_the_carrier_eV": {"HSE06": 3.45, "DD-r²SCAN": 4.04, "HISS": 4.24, "r²SCAN": 2.63}, "doubts_on_the_cross_section": "An attractive centre often captures much faster through its hydrogen-like states.", "direct_multiphonon_cross_section_at_300_K_cm²": {"HSE06": 2.3e-17, "DD-r²SCAN": 3.8e-20, "HISS": 2.7e-20, "r²SCAN": 4.2e-15}, "its_range_among_the_hybrids_in_decades": 2.9, "in_HSE06": {"coupling_eV_per_u½Å": 0.05, "coupling_taken_at": "Ti_Hf–H_i(0)", "Sommerfeld_factor_at_300_K": 10.0, "coefficient_at_300_K_cm³_per_s": 2.1e-10, "cross_section_cm²": {"150 K": 1.3e-17, "450 K": 6.4e-17}, "its_activation_energy_near_300_K_eV": 0.05}}, "hole_capture": {"reaction": "Ti_Hf–H_i(0) + h⁺ → Ti_Hf–H_i(+1)", "centre": "neutral", "energy_released_eV": {"HSE06": 3.3, "DD-r²SCAN": 3.6, "HISS": 3.45, "r²SCAN": 2.88}, "Marcus's_barrier_eV": {"HSE06": 1.22, "DD-r²SCAN": 1.47, "HISS": 1.17, "r²SCAN": 1.04}, "emitted_light_eV": {"HSE06": 2.27, "DD-r²SCAN": 2.54, "HISS": 2.33, "r²SCAN": 1.96}, "its_width_at_0_K_eV": {"HSE06": 0.55, "DD-r²SCAN": 0.56, "HISS": 0.58, "r²SCAN": 0.52}, "absorbed_light_that_frees_the_carrier_eV": {"HSE06": 4.35, "DD-r²SCAN": 4.7, "HISS": 4.61, "r²SCAN": 3.8}, "doubts_on_the_cross_section": "In HSE06 the capture releases over three times its relaxation energy, where one vibration gives far too little, and other routes usually take over. The coupling along the line is very weak, as it is where symmetry forbids it, so other vibrations, or a band just past the edge, may carry the capture.", "direct_multiphonon_cross_section_at_300_K_cm²": {"HSE06": "under 1e-24", "DD-r²SCAN": "under 1e-24", "HISS": "under 1e-24", "r²SCAN": "under 1e-24"}, "in_HSE06": {"coupling_eV_per_u½Å": 0.0013, "coupling_taken_at": "Ti_Hf–H_i(+1)", "Sommerfeld_factor_at_300_K": 1.0}}, "agreement_between_methods": {"the_level_lies": {"in the gap's upper half": "HSE06, DD-r²SCAN, HISS and r²SCAN"}, "the_lower_barrier_on_the_curves_is": {"the electron's": "HSE06, DD-r²SCAN, HISS and r²SCAN"}, "the_electron's_capture_is": {"inverted": "HSE06, DD-r²SCAN, HISS and r²SCAN"}, "the_hole's_capture_is": {"inverted": "HSE06, DD-r²SCAN, HISS and r²SCAN"}, "range_of_λ_among_the_hybrids_as_percent_of_its_mean": 9}, "atoms_in_HSE06": {"orbital_that_takes_the_carrier": "By Löwdin's projections at x = 0.5 and one k-point, which can make like atoms differ, it has 84% on Ti1 (mostly d), and 0% on the half of the atoms that is furthest from the defect.", "bonds_and_near_distances_that_change_most_Å_from_+1_to_0": ["O3–Ti1 1.936 → 2.089", "O2–Ti1 1.936 → 2.080", "O4–Ti1 2.037 → 2.148", "O4–Hf4 2.338 → 2.231", "O2–Hf3 2.153 → 2.052", "O6–Ti1 2.101 → 2.200"], "columns": "atom | place at x = 0, in Å from the defect's middle | move to x = 1, in Å | moments at x = 0 and 1, in μB | Bader charges likewise", "nearest_atoms": ["Ti1 | 1.10 0.15 -0.18 | -0.03 -0.06 -0.05 | 0.00 0.87 | 2.43 2.10", "H1 | -1.10 -0.15 0.18 | 0.02 0.07 0.01 | 0.00 0.01 | 0.60 0.61", "O1 | -0.77 -0.91 -0.33 | -0.06 0.03 0.02 | 0.00 0.01 | -1.31 -1.33", "O3 | 2.49 1.13 -1.10 | 0.08 0.05 -0.10 | 0.00 0.02 | -1.33 -1.40", "O4 | 1.57 -1.32 1.15 | 0.02 -0.08 0.07 | 0.00 0.01 | -1.36 -1.40", "O5 | 0.24 0.67 -1.99 | 0.00 -0.01 -0.06 | 0.00 0.00 | -1.32 -1.35", "O6 | 2.08 1.10 1.41 | 0.01 0.00 0.02 | 0.00 0.01 | -1.36 -1.40", "O7 | 1.99 -1.46 -1.37 | 0.05 -0.04 -0.02 | 0.00 0.01 | -1.38 -1.40", "Hf1 | -1.51 -0.35 -2.40 | 0.00 0.00 0.00 | 0.00 0.00 | 2.77 2.77", "O10 | -1.24 -1.90 2.14 | -0.01 -0.01 0.01 | 0.00 0.00 | -1.36 -1.36", "Hf2 | -2.02 -2.62 0.29 | 0.00 0.01 0.00 | 0.00 0.00 | 2.78 2.78", "Hf3 | -1.95 2.63 0.23 | 0.01 0.00 0.02 | 0.00 0.00 | 2.77 2.76", "Hf4 | 0.49 -2.96 2.41 | 0.02 0.01 -0.01 | 0.00 0.00 | 2.77 2.77"]}, "curves_in_HSE06": {"columns": "x | Q in u½Å | the cell's energy in eV above its own minimum, of Ti_Hf–H_i(+1) | of Ti_Hf–H_i(0). Brackets mark a point that the curve leaves out, as one charge's electrons are changing their state there or before it, and a dash one that wasn't obtained.", "points": ["-1.62 | -2.82 | 2.627 | –", "-1.23 | -2.14 | 1.422 | (3.755)", "-0.83 | -1.45 | 0.619 | 2.717", "-0.42 | -0.74 | 0.153 | 1.609", "0.00 | 0.00 | 0.000 | 0.774", "0.25 | 0.44 | 0.050 | 0.429", "0.50 | 0.87 | 0.194 | 0.188", "0.75 | 1.31 | 0.425 | 0.046", "1.00 | 1.74 | 0.740 | 0.000", "1.43 | 2.50 | 1.468 | 0.135", "1.92 | 3.34 | 2.541 | 0.594", "2.41 | 4.21 | 3.921 | 1.397", "2.94 | 5.12 | 5.668 | 2.600"]}, "host_crystal": {"primitive_cell_Å": ["5.1136 0.0000 -0.0068", "0.0000 5.1816 0.0000", "-0.8647 0.0000 5.2237"], "supercell_matrix": [[-1, 2, -1], [1, 2, 1], [2, -1, -1]], "nearest_image_Å": 12.4, "means_over_directions_in_r²SCAN": {"optical_permittivity": 4.55, "static_permittivity": 17.6, "mean_longitudinal_optical_phonon_meV": 83}, "masses_of_one_band_and_valley_in_HSE06": {"electron": {"density_of_states": 1.6, "harmonic_mean": 1.3}, "hole": {"density_of_states": 3.1, "harmonic_mean": 2.7}}}, "notes_on_the_results": {"notes_with_values_in_HSE06_unless_they_name_another_method": ["This Ti_Hf–H_i(+1) lies 0.04 eV above the lowest that was found at that charge. The level between the two charges' lowest states is at 3.33 eV from the valence band's edge.", "When the lowest Ti_Hf–H_i(+1) was given an electron, it relaxed to a state 0.10 eV above the lowest Ti_Hf–H_i(0)."]}, "run_times": ["HSE06 relaxation and search for lower electronic states in our DFT code, 4 runs (145 atoms): 30 to 54 s each on one H100.", "HSE06 in our DFT code: both charges' relaxations, the points of both curves, and the searches for lower electronic states (145 atoms): 320 s on one H100.", "HSE06 relaxation of the perfect supercell, and band edges in the primitive cell, in our DFT code (144 atoms): 19 s on one H200.", "HSE06 electron–phonon couplings with the band edges in our DFT code (145 atoms): 195 s on one H100.", "DD-r²SCAN in our DFT code: both charges' relaxations, the points of both curves, and the searches for lower electronic states (145 atoms): 327 s on one H100.", "DD-r²SCAN relaxation of the perfect supercell, and band edges in the primitive cell, in our DFT code (144 atoms): 17 s on one H200.", "HISS in our DFT code: both charges' relaxations, the points of both curves, and the searches for lower electronic states (145 atoms): 339 s on one H100.", "HISS relaxation of the perfect supercell, and band edges in the primitive cell, in our DFT code (144 atoms): 49 s on one H200.", "r²SCAN in our DFT code: both charges' relaxations, the points of both curves, and the searches for lower electronic states (145 atoms): 1,184 s on 32 vCPUs (AMD EPYC 9755).", "r²SCAN relaxation of the perfect supercell, and band edges in the primitive cell, in our DFT code (144 atoms): 20 s on 32 vCPUs (AMD EPYC)."]}